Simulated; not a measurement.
{"formula": "Pd5Al", "space_group": "P-62m", "property": "relaxed structure and formation energy", "method": {"name": "r²SCAN", "program": "dft", "known_error": "On alloys and other crystals with few anions or none in our tests, it missed measured formation enthalpies by 0.05 eV per atom and volumes by 1.5% on average. Its competing phases and elements may have used any of our builds. Put on one zero, their energies agreed within 0.13 meV per atom in nine of ten, but about one magnetic run in fifty ended in another state."}, "notes": ["A learned potential took the relaxation's first steps, and DFT finished it. No distortion of lower symmetry was looked for, except any that an order of spins or orbitals brings, so the crystal may be unstable against one.", "The hull is built from a list of measured and predicted phases of these elements, in the same method. Most of those were relaxed by a learned potential and then loosely by DFT, which in a few left the potential's cell as it was.", "In our tests the cohesive energies of 22 transition metals missed by 0.4 eV per atom on average, and a compound carries its elements' errors in proportion.", "The states at the Fermi level are averaged over about 0.1 eV.", "A label such as Pd1 counts that element's sites, in the structure's order.", "The formation energy is relative to fcc Pd (ferromagnetic in r²SCAN, unlike the real metal; the moments lower that metal by about 10 meV per Pd atom) and fcc Al."], "structure": {"cell": {"a": 4.76, "c": 4.483}, "sites": [["Pd", "2c", "1/3", "2/3", 0], ["Pd", "3g", 0.3287, 0, 0.5], ["Al", "1a", 0, 0, 0]], "relaxed_in": "r²SCAN", "before_relaxation": {"source": "a calculated one from the Alexandria database", "space_group": "P-62m", "cell": {"a": 4.807, "c": 4.528}, "sites": [["Pd", "2c", "1/3", "2/3", 0], ["Pd", "3g", 0.3291, 0, 0.5], ["Al", "1a", 0, 0, 0]]}}, "values": {"formation_energy_eV_per_atom": -0.421, "energy_above_hull_meV_per_atom": 41, "cohesive_energy_eV_per_atom": 4.44, "band_gap_eV": 0.0, "states_at_fermi_level_per_eV_per_atom": 0.68, "unenhanced_sommerfeld_coefficient_mJ_per_K2_per_mol_of_atoms": 1.6, "density_g_per_cm3": 10.55, "volume_Å3_per_atom": 14.66, "magnetic_order": "none", "dimensions_of_bonding": 3, "is_polar": false, "nearest_neighbours_Å": {"Pd–Pd": 2.71, "Pd–Al": 2.73}, "neighbours": {"Pd1": "9 Pd at 2.75 Å and 3 Al at 2.75 Å [anticuboctahedron]", "Pd2": "10 Pd (2 at 2.71, 4 at 2.75 and 4 at 2.77 Å) and 2 Al at 2.73 Å [anticuboctahedron]", "Al": "12 Pd (6 at 2.73 and 6 at 2.75 Å) [anticuboctahedron]"}, "lowest_mixture_of_other_formulas": [{"formula": "Pd8Al", "space_group": "I4/mmm", "share_of_atoms": 0.667, "formation_energy_eV_per_atom": -0.302, "structure_is_from": "Alexandria"}, {"formula": "Pd13Al5", "space_group": "C2/m", "share_of_atoms": 0.333, "formation_energy_eV_per_atom": -0.714, "structure_is_by_analogy": true}], "energy_above_that_mixture_meV_per_atom": 18}, "notes_on_the_results": {"notes": ["The crystal lies 41 meV per atom above another structure of this formula, one from the Materials Project in space group Pnma. That structure has a formation energy of −0.463 eV per atom and 14.6 Å³ per atom, and is listed with 24 atoms in its primitive cell. On its own mesh of k-points, that structure's gap is zero in r²SCAN. The Materials Project or the COD lists a sample in that space group.", "No lower state came from starting with parallel spins."]}, "run_times": {"relaxation_and_ground_state": ["The learned potential PET-MAD, first guess at the structure, which DFT may not use (6 atoms): 13 s on 4 vCPUs (Intel Xeon).", "r²SCAN single point, 5 runs (6 atoms): from 6 s (5×5×5 k-mesh, spin-polarised) to 18 s (11×11×11 k-mesh) on 4 vCPUs, summing to 57 s.", "r²SCAN relaxation (6 atoms, 576 k-points, 6 steps): 9 s on 4 vCPUs (AMD EPYC).", "r²SCAN relaxation (6 atoms, 11×11×11 k-mesh, 4 steps): 5 s on 16 vCPUs (AMD EPYC).", "r²SCAN single point with band energies (6 atoms, 576 k-points, bands at 210 k-points): 27 s on 4 vCPUs (Intel Xeon).", "Together these used 8.4 vCPU-minutes."]}}